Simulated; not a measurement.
{"series": "Binding of NH₃, to give Cr(III) with n × ammonia, at a net charge of +3", "what_changes": "the number of ligands, n", "about": "These values are gathered from the members' own records, and the series may have further members that aren't given here. A pair of members is compared in the methods that have both. The methods disagree on it if two put it in opposite orders, each by more than any stated margin, and it's otherwise too close to tell if one is within that margin. Signs are counted likewise. A percentage is null where the mean size is within the margin. Agreement between methods doesn't show that they're right.", "quantities": [{"quantity": "log₁₀ K of binding, with 12 outer waters", "methods_and_checks": ["Single points in def2-TZVPD and SMD water, with any CCSD(T) in a local approximation (DLPNO) and near its basis limit, on B3LYP-D4's structures and vibrations of the lowest forms that a learned potential proposed, at 25 °C. Any CCSD(T) has ωB97M-V's outer waters. All methods share their arrangements, which scatter by about 6 kJ/mol a solute, so small differences between members may be chance. Against 553 binding constants that were measured, or follow from measured constants, ωB97M-V's values with 12 outer waters were 2.5 powers of ten off on average (50% of their mean size), with a mean error of +1.8. The other methods' average misses were: PBE0-D3(BJ) 3.3, r²SCAN-D4 2.9, CCSD(T) 2.5 (on 131). Between like-charged cases that differ only in the ion or the ligand, the 2741 changes were off by 67% of their measured mean size, and 92% of the 1754 of a power of ten or more had the right sign. Within one oxidation state, the 2708 changes were off by 67% of their measured mean size, and 92% of the 1736 of a power of ten or more had the right sign. The check of ωB97M-V, whose marks were 2 powers of ten, 50% and 85%, was missed."], "members": [{"member": "n = 1", "note": "[Cr(H₂O)₆]³⁺ + NH₃ ⇌ [Cr(NH₃)(H₂O)₅]³⁺ + H₂O.", "ωB97M-V": 6.4, "PBE0-D3(BJ)": 6.4, "r²SCAN-D4": 5.7}, {"member": "n = 2", "note": "[Cr(NH₃)(H₂O)₅]³⁺ + NH₃ ⇌ [Cr(NH₃)₂(H₂O)₄]³⁺ + H₂O.", "ωB97M-V": 4.1, "PBE0-D3(BJ)": 4.5, "r²SCAN-D4": 3.9}, {"member": "n = 3", "note": "[Cr(NH₃)₂(H₂O)₄]³⁺ + NH₃ ⇌ [Cr(NH₃)₃(H₂O)₃]³⁺ + H₂O.", "ωB97M-V": 2.3, "PBE0-D3(BJ)": 2.7, "r²SCAN-D4": 1.5}, {"member": "n = 4", "note": "[Cr(NH₃)₃(H₂O)₃]³⁺ + NH₃ ⇌ [Cr(NH₃)₄(H₂O)₂]³⁺ + H₂O.", "ωB97M-V": 3.9, "PBE0-D3(BJ)": 3.8, "r²SCAN-D4": 2.4}, {"member": "n = 5", "note": "[Cr(NH₃)₄(H₂O)₂]³⁺ + NH₃ ⇌ [Cr(NH₃)₅(H₂O)]³⁺ + H₂O.", "ωB97M-V": 4.1, "PBE0-D3(BJ)": 3.7, "r²SCAN-D4": 3.9}, {"member": "n = 6", "note": "[Cr(NH₃)₅(H₂O)]³⁺ + NH₃ ⇌ [Cr(NH₃)₆]³⁺ + H₂O.", "ωB97M-V": 3.1, "PBE0-D3(BJ)": 2.4, "r²SCAN-D4": 1.6}], "agreement": {"margin": 0.5, "all methods": {"on_each_member's_sign": {"agree": 6, "disagree": 0}, "on_each_pair's_order": {"agree": 11, "disagree": 0, "too_close_to_tell": 4}}, "PBE0-D3(BJ) against ωB97M-V": {"on_each_member's_sign": {"agree": 6, "disagree": 0}, "on_each_pair's_order": {"agree": 11, "disagree": 0, "too_close_to_tell": 4}, "mean_difference": -0.0667, "mean_absolute_difference_as_percent_of_the_mean_size": 8.4, "mean_absolute_difference_in_changes_between_members_as_percent_of_their_mean_size": 33.8}, "r²SCAN-D4 against ωB97M-V": {"on_each_member's_sign": {"agree": 6, "disagree": 0}, "on_each_pair's_order": {"agree": 11, "disagree": 0, "too_close_to_tell": 4}, "mean_difference": -0.817, "mean_absolute_difference_as_percent_of_the_mean_size": 20.5, "mean_absolute_difference_in_changes_between_members_as_percent_of_their_mean_size": 44.3}}}, {"quantity": "log₁₀ K of binding, with no outer waters", "methods_and_checks": ["Single points in def2-TZVPD and SMD water, with any CCSD(T) in a local approximation (DLPNO) and near its basis limit, on B3LYP-D4's structures and vibrations of the lowest forms that a learned potential proposed, at 25 °C. Each species' form was chosen by ωB97M-V, allowing for outer waters, and so needn't be its lowest without them, or in another method. Against 553 binding constants that were measured, or follow from measured constants, ωB97M-V's values with no outer waters were 9.3 powers of ten off on average (185% of their mean size), with a mean error of +9.3. The other methods' average misses were: PBE0-D3(BJ) 10.0, r²SCAN-D4 10.1, LC-ωPBE-D3(BJ) 10.4, CCSD(T) 9.1 (on 188). Between like-charged cases that differ only in the ion or the ligand, the 2741 changes were off by 121% of their measured mean size, and 93% of the 1754 of a power of ten or more had the right sign. Within one oxidation state, the 2708 changes were off by 120% of their measured mean size, and 93% of the 1736 of a power of ten or more had the right sign. The check of ωB97M-V, whose marks were 2 powers of ten, 50% and 85%, was missed."], "members": [{"member": "n = 1", "note": "[Cr(H₂O)₆]³⁺ + NH₃ ⇌ [Cr(NH₃)(H₂O)₅]³⁺ + H₂O.", "ωB97M-V": 7.8, "PBE0-D3(BJ)": 8.9, "r²SCAN-D4": 8.2, "LC-ωPBE-D3(BJ)": 9.1}, {"member": "n = 2", "note": "[Cr(NH₃)(H₂O)₅]³⁺ + NH₃ ⇌ [Cr(NH₃)₂(H₂O)₄]³⁺ + H₂O.", "ωB97M-V": 7.1, "PBE0-D3(BJ)": 8.0, "r²SCAN-D4": 7.3, "LC-ωPBE-D3(BJ)": 8.3}, {"member": "n = 3", "note": "[Cr(NH₃)₂(H₂O)₄]³⁺ + NH₃ ⇌ [Cr(NH₃)₃(H₂O)₃]³⁺ + H₂O.", "ωB97M-V": 6.8, "PBE0-D3(BJ)": 7.8, "r²SCAN-D4": 7.1, "LC-ωPBE-D3(BJ)": 8.0}, {"member": "n = 4", "note": "[Cr(NH₃)₃(H₂O)₃]³⁺ + NH₃ ⇌ [Cr(NH₃)₄(H₂O)₂]³⁺ + H₂O.", "ωB97M-V": 6.3, "PBE0-D3(BJ)": 7.2, "r²SCAN-D4": 6.5, "LC-ωPBE-D3(BJ)": 7.4}, {"member": "n = 5", "note": "[Cr(NH₃)₄(H₂O)₂]³⁺ + NH₃ ⇌ [Cr(NH₃)₅(H₂O)]³⁺ + H₂O.", "ωB97M-V": 5.7, "PBE0-D3(BJ)": 6.6, "r²SCAN-D4": 5.9, "LC-ωPBE-D3(BJ)": 6.8}, {"member": "n = 6", "note": "[Cr(NH₃)₅(H₂O)]³⁺ + NH₃ ⇌ [Cr(NH₃)₆]³⁺ + H₂O.", "ωB97M-V": 4.7, "PBE0-D3(BJ)": 5.5, "r²SCAN-D4": 4.9, "LC-ωPBE-D3(BJ)": 5.8}], "agreement": {"margin": 0.5, "all methods": {"on_each_member's_sign": {"agree": 6, "disagree": 0}, "on_each_pair's_order": {"agree": 13, "disagree": 0, "too_close_to_tell": 2}}, "PBE0-D3(BJ) against ωB97M-V": {"on_each_member's_sign": {"agree": 6, "disagree": 0}, "on_each_pair's_order": {"agree": 13, "disagree": 0, "too_close_to_tell": 2}, "mean_difference": 0.933, "mean_absolute_difference_as_percent_of_the_mean_size": 14.6, "mean_absolute_difference_in_changes_between_members_as_percent_of_their_mean_size": 8.9}, "r²SCAN-D4 against ωB97M-V": {"on_each_member's_sign": {"agree": 6, "disagree": 0}, "on_each_pair's_order": {"agree": 13, "disagree": 0, "too_close_to_tell": 2}, "mean_difference": 0.25, "mean_absolute_difference_as_percent_of_the_mean_size": 3.9, "mean_absolute_difference_in_changes_between_members_as_percent_of_their_mean_size": 6.4}, "LC-ωPBE-D3(BJ) against ωB97M-V": {"on_each_member's_sign": {"agree": 6, "disagree": 0}, "on_each_pair's_order": {"agree": 13, "disagree": 0, "too_close_to_tell": 2}, "mean_difference": 1.17, "mean_absolute_difference_as_percent_of_the_mean_size": 18.2, "mean_absolute_difference_in_changes_between_members_as_percent_of_their_mean_size": 6.9}}}, {"quantity": "the product's shortest bond from the centre to that ligand, in Å", "methods_and_checks": ["B3LYP-D4 in C-PCM water, with no outer waters. Each species' form was chosen by ωB97M-V, allowing for outer waters, and so needn't be its lowest without them, or in another method."], "members": [{"member": "n = 1", "note": "In [Cr(NH₃)(H₂O)₅]³⁺.", "B3LYP-D4": 2.041}, {"member": "n = 2", "note": "In [Cr(NH₃)₂(H₂O)₄]³⁺.", "B3LYP-D4": 2.046}, {"member": "n = 3", "note": "In [Cr(NH₃)₃(H₂O)₃]³⁺.", "B3LYP-D4": 2.05}, {"member": "n = 4", "note": "In [Cr(NH₃)₄(H₂O)₂]³⁺.", "B3LYP-D4": 2.056}, {"member": "n = 5", "note": "In [Cr(NH₃)₅(H₂O)]³⁺.", "B3LYP-D4": 2.062}, {"member": "n = 6", "note": "In [Cr(NH₃)₆]³⁺.", "B3LYP-D4": 2.09}]}]}